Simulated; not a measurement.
{"step": "HCOO* → CO2* + H*", "face": "Ru(0001)", "about": "Part of a network of reactions for the thermal atomic layer deposition of Ru on itself. The slab was cut from the crystal at rev-vdW-DF2's lattice (a = 2.711, c = 4.276 Å), and is 6.4 Å thick, with its lowest 50% of atoms held. In rev-vdW-DF2's tests of this slab with Cl, CO and an adatom, a finer k-mesh than the energies' moved an energy of adsorption by up to 0.01 eV (0.5%), a wider cell (where the site was the same) by 0.01 eV (0.6%), and more held layers by 0.07 eV (3.3%), where the percentages are of those energies' mean size.", "method": "Plane-wave PAW DFT in our DFT code. rev-vdW-DF2 made the structures and vibrations, from starts that learned potentials proposed, and r²SCAN+rVV10, optB88-vdW and RPBE are single points on those structures. optB88-vdW is close kin to rev-vdW-DF2, so their agreement shows little, and RPBE has no dispersion, so it binds large fragments too weakly. A star marks what is adsorbed. Each fragment is alone in its cell on a clean face, where a film that grows is crowded and rough. Energies are electronic, with no zero-point energy unless they say so. The slab is Ru64, with its lowest 32 atoms held, in a cell of 1.02 nm² by 22.5 Å, with a dipole correction. Its k-mesh is 2×2 shifted for structures and 3×3 shifted for energies, which are extrapolated from a Gaussian smearing of 0.2 eV. Each energy had a search for lower electronic states. rev-vdW-DF2's also tested for a magnet, and the other methods have spin only where it found one. Wavenumbers are with the slab held still, so by the reduced mass the stretch of a bond to one of its atoms is too low, by up to about half where that atom is much the lighter. Reactants and products are each at their lowest found, and apart, from runs that aren't among those timed here. Atoms count as bonded within 1.22 times the sum of their covalent radii plus 0.1 Å, and hollows of different stacking aren't told apart.", "search": "The learned potential PET-MAD began 18 scans and 40 guesses with the bonds half made, and refined the lowest, which it also tried at 24 other places. Another learned potential climbed from 32 copies of the lowest tops. DFT tried 2 of the lowest paths, and a lower one may exist. Moves between sites and conformers are taken to be faster than the step. One calculator jumped between all these structures, which is the likely cause of any warning on its trajectory's energy.", "known_errors": ["Against 15 barriers of small molecules on Ru, Rh, Ir and NiAl, derived from measurements (three are those of functionals that match molecular beams, one of them RPBE), the mean absolute error was 0.41 eV (46% of the mean size) in rev-vdW-DF2, 0.50 (55%) in r²SCAN+rVV10, 0.35 (39%) in optB88-vdW and 0.16 (18%) in RPBE. On average rev-vdW-DF2 put the 7 from the gas 0.56 eV (77%) too low, the 5 splittings on the surface 0.29 eV (31%) too low and the 3 recombinations 0.28 eV (22%) too high. In rev-vdW-DF2, 29 differences between them of over 0.2 eV (0.87 on average) were 58% off, and 86% had the right sign. So rev-vdW-DF2 missed our pass mark (0.2 eV and 25%, with differences under 50% off and 85% right in sign). RPBE met it. Trends between faces are barely tested. No measured case had a halogen, a precursor or a large ligand, or was on Mo or a silicide.", "A random 162 steps were searched again on PET-MAD alone, about three times as hard and from another seed. In rev-vdW-DF2 its top was over 0.1 eV lower (about 14% of a typical barrier) in 24, and that much higher in 11. Only 10 of the lower ones were converged saddles that lead to the products, and those were at most 0.5 eV lower.", "As a test of the program alone, VASP made r²SCAN+rVV10 single points on the same structures for 1099 steps of smaller fragments without spin. Its barriers differed from our DFT code's by a mean 0.004 eV (0.6% of their mean size), and by at most 0.03."], "outcome": "The top is a saddle that was converged on DFT's forces, with a negative curvature along its mode. DFT relaxations from its two sides gave the structures before and after it. Those could stop at 0.05 eV/Å, so either may be a shelf and no true minimum.", "top_above_the_reactants_eV": {"rev-vdW-DF2": 0.72, "r²SCAN+rVV10": 0.65, "optB88-vdW": 0.85, "RPBE": 0.86, "range": "0.21 eV, 27% of their mean size (0.20 eV without RPBE)"}, "reaction_energy_eV": {"rev-vdW-DF2": 0.19, "r²SCAN+rVV10": 0.12, "optB88-vdW": 0.33, "RPBE": 0.35, "range": "0.23 eV, 93% of their mean size (0.21 eV without RPBE)", "signs": "agree"}, "rates": {"about": "By transition-state theory, at kT/h over the highest in free energy of the top and the two sides, with no tunnelling, diffusion or count of equivalent paths. Where two fragments meet, a constant is per site, and is to be multiplied by both coverages. The adsorbate's atoms vibrate harmonically on a rigid slab, with imaginary modes and those under 50 cm⁻¹ raised to that, which understates the entropy of what is loosely bound.", "°C": [200, 300, 400], "forward": {"rev-vdW-DF2_zero_point_change_to_the_top_eV": -0.18, "rev-vdW-DF2_prefactor_over_the_top_at_300_°C_per_s": "4.1e+12", "log10_rate_constant_per_s": {"rev-vdW-DF2": [6.8, 7.8, 8.6], "r²SCAN+rVV10": [7.5, 8.4, 9.1], "optB88-vdW": [5.4, 6.7, 7.6], "RPBE": [5.3, 6.6, 7.6], "range": [2.2, 1.8, 1.5], "range_without_RPBE": [2.1, 1.7, 1.5]}}, "backward": {"rev-vdW-DF2_zero_point_change_to_the_top_eV": 0.0, "rev-vdW-DF2_prefactor_over_the_top_at_300_°C_per_s": "8.1e+12", "log10_rate_constant_per_s": {"rev-vdW-DF2": [7.2, 8.3, 9.0], "r²SCAN+rVV10": [7.3, 8.3, 9.0], "optB88-vdW": [7.3, 8.3, 9.0], "RPBE": [7.4, 8.4, 9.1], "range": [0.2, 0.1, 0.1], "range_without_RPBE": [0.1, 0.0, 0.0]}}}, "in_rev-vdW-DF2": {"apart": {"HCOO*": "O to 1 Ru (×2)", "H*": "H to 3 Ru", "CO2*": "O to 1 Ru (×2); C to 3 Ru"}, "along_the_path": {"before": {"eV_against_the_top_on_the_structures_mesh": -0.13, "parting_C2–H3_Å": 1.12, "bonded": "O to 1 Ru (×2)"}, "top": {"eV_against_the_top_on_the_structures_mesh": 0.0, "parting_C2–H3_Å": 1.45, "bonded": "O to 1 Ru (×2); C to 3 Ru; H to 1 Ru"}, "after": {"eV_against_the_top_on_the_structures_mesh": -0.57, "parting_C2–H3_Å": 2.95, "bonded": "O to 1 Ru (×2); C to 3 Ru; H to 3 Ru"}}, "at_the_top": {"bonds_to_the_slab_Å": {"O1–Ru(s)": [2.12], "C2–Ru(s)": [2.17, 2.4, 2.4], "H3–Ru(s)": [1.72], "O4–Ru(s)": [2.12]}, "own_bonds_Å": {"O1–C2": 1.29, "C2–O4": 1.29}, "bader_charge_e": -0.84, "bader_charges_e": {"O1": -1.04, "C2": 1.27, "H3": -0.04, "O4": -1.04}, "work_function_eV": {"clean": 5.3, "with_it": 5.54}, "d_band_centre_of_the_bonded_atoms_when_clean_eV": -1.46, "largest_move_of_a_slab_atom_Å": 0.08, "wavenumbers_cm-1": "541i 104 178 207 311 312 585 701 721 1066 1328 1693", "structure_Å": "O1 0.00 0.00 2.07; C2 -0.14 -1.23 1.72; H3 1.11 -1.96 1.78; O4 -1.14 -1.97 2.07; Ru(s) -0.27 0.46 0.02; Ru(s) -1.68 -1.97 0.02; Ru(s) 1.08 -1.94 0.07"}}, "run_times": ["a search for a fragment's poses with the learned potential PET-MAD (68 atoms): 210 s on 16 vCPUs (AMD EPYC).", "a search for a step's saddles with the learned potential PET-MAD (68 atoms): 622 s on 16 vCPUs (AMD EPYC).", "rev-vdW-DF2 search for a saddle and its ends in our DFT code, with the learned potential PET-MAD choosing the steps (68 atoms): 422 s on 16 vCPUs (AMD EPYC).", "rev-vdW-DF2 relaxation of a slab in our DFT code (64 atoms): 29 s on 16 vCPUs (AMD EPYC).", "rev-vdW-DF2 single point on a slab in our DFT code, with a search for lower electronic states, 3 runs (64 to 68 atoms): 16 to 342 s each on 16 vCPUs (AMD EPYC).", "r²SCAN+rVV10 single point on a slab in our DFT code, with a search for lower electronic states, 2 runs (64 to 68 atoms): 113 to 130 s each on 16 vCPUs (AMD EPYC).", "optB88-vdW single point on a slab in our DFT code, with a search for lower electronic states, 2 runs (64 to 68 atoms): 32 to 42 s each on 16 vCPUs (AMD EPYC).", "RPBE single point on a slab in our DFT code, with a search for lower electronic states, 2 runs (64 to 68 atoms): 24 to 43 s each on 16 vCPUs (AMD EPYC).", "searches for saddles and their ends with a learned potential, and not DFT (68 atoms): 14 s on one shared H100.", "rev-vdW-DF2 force constants of an adsorbate by finite differences in our DFT code (68 atoms): 431 s on 16 vCPUs (AMD EPYC)."]}